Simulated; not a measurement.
{"formula": "Ca11Si4O18S", "space_group": "I4/mmm", "property": "surface energy and band edges", "of": {"face": "(1 0 1)", "terminations": ["CaS, with Ca at 0.34 Å beneath it as cut", "Ca, with 2 O at 0.58 Å beneath it as cut"]}, "method": {"name": "r²SCAN on a slab, with HSE06 for the band edges that are marked so", "program": "dft", "known_error": "In our tests on ten faces, ionisation energies were on average 0.4 eV off in HSE06 and 0.8 in r²SCAN, and up to 1.1 and 1.7 too low (MgO), and seven faces' affinities 0.3 and 0.4 eV off on average, and up to 0.9 and 1.2; the surface energy is untested."}, "notes": ["The band edges are the crystal's own, and leave out the face's states in the gap, which either side may hold.", "The cut breaks 15.4 Ca–O (2.21 to 2.37 Å) and 5.6 Ca–S (3.14 Å) bonds per nm², for the two new faces together.", "The slab's two sides differ, so its energy and stress are their means, and any pair of numbers is in the order of the terminations.", "The slab is bare and stoichiometric. A learned potential (PET-OMat) chose its cut and starting positions, from which r²SCAN relaxed it, with its middle held. A reconstruction may have been missed.", "The remaining notes are on the crystal's structure and ground state.", "A measured crystal that otherwise matches it is reported with a distortion to a lower symmetry, which the calculated one lacks.", "The gap in r²SCAN is typically 20 to 30% too narrow, by our tests."], "caution": "Some of these results are doubtful; see the notes after them.", "structure": {"cell": {"a": 10.425, "c": 8.829}, "sites": [["Ca", "2a", 0, 0, 0], ["Ca", "4c", 0, 0.5, 0], ["Ca", "16n", 0, 0.2492, 0.3011], ["Si", "8h", 0.2107, 0.2107, 0], ["O", "4d", 0, 0.5, 0.25], ["O", "16l", 0.1813, 0.3642, 0], ["O", "16m", 0.1446, 0.1446, 0.149], ["S", "2b", 0, 0, 0.5]], "relaxed_in": "r²SCAN", "starting_structure": "a measured one from the Crystallography Open Database", "slab": {"atoms": 102, "thickness_A": 20.2, "surface_cell": {"a": 8.59, "b": 8.59, "gamma": 105.3}}}, "values": {"mean_surface_energy_J_per_m2": 1.13, "ionisation_energy_eV": [4.74, 5.33], "electron_affinity_eV": [0.56, 1.14], "ionisation_energy_hse06_eV": [5.3, 5.9], "electron_affinity_hse06_eV": [0.27, 0.87], "filled_surface_states_above_valence_top_eV": 0.51, "empty_surface_states_below_conduction_bottom_eV": 0.73, "mean_tensile_surface_stress_averaged_over_directions_N_per_m": 0.1, "outer_atoms_move_out_from_slab_middle_A": [{"Ca": -0.29, "S": -0.08}, {"Ca": -0.46}]}, "ground_state": {"method": "r²SCAN", "program": "dft", "energy_above_hull_meV_per_atom": 21, "magnetic_order": "none"}, "notes_on_the_results": {"notes": ["The lowest of the face's empty states lies only 1.28 eV under the lower of the two vacuum levels. If it's on that side, it may reach well outside the face.", "The remaining notes are on the crystal's structure and ground state.", "The crystal's relaxation began in space group I-4m2 with 34 atoms in the primitive cell, and ended within 0.03 Å of the higher symmetry of space group I4/mmm."]}, "run_times": {"this_property": ["The learned potential PET-OMat, first guess at the structure, which DFT may not use (34 atoms): 11 s on 4 vCPUs (Intel Xeon).", "The learned potential PET-OMat, screening and relaxations of candidate slabs, 5 runs: from 11 s (at most 128 atoms) to 19 min (at most 200 atoms, 6 faces) on 16 vCPUs (AMD EPYC), summing to 41 min.", "r²SCAN single point, 12 runs: from 14 s (68 atoms, 4 k-points, cell with vacuum) to 2.3 min (204 atoms, 4 k-points, cell with vacuum) on 16 vCPUs (AMD EPYC), summing to 11 min.", "r²SCAN single point, 2 runs (34 atoms, 36 k-points): 21 to 22 s each on 4 vCPUs (AMD EPYC).", "r²SCAN relaxation in a fixed cell, 8 runs (4 k-points, cell with vacuum): from 29 s (68 atoms, 6 steps) to 3.5 min (204 atoms, 8 steps) on 16 vCPUs, summing to 15 min.", "r²SCAN single point with band energies, 4 runs (cell with vacuum): from 2.1 min (102 atoms, 9 k-points, bands at 13 k-points) to 6.5 min (204 atoms, 4 k-points, bands at 14 k-points) on 16 vCPUs (AMD EPYC), summing to 16 min.", "r²SCAN single point with band energies (34 atoms, 3×3×3 k-mesh, bands at 1 k-point): 12 s on 4 vCPUs (AMD EPYC).", "HSE06 single point with band energies (34 atoms, 3×3×3 k-mesh, bands at 1 k-point): 42 s on 16 vCPUs (AMD EPYC).", "HSE06 single point (68 atoms, 4 k-points, cell with vacuum): 81 s on 16 vCPUs (AMD EPYC).", "Together these used 23 vCPU-hours.", "These runs were for 4 cuts of its faces together."]}}